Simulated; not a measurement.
{"formula": "ZrSn2F8", "space_group": "C2/m", "property": "dielectric response", "method": {"name": "r²SCAN perturbation theory for the field, and r²SCAN+rVV10 finite displacements for the vibrations, at 0 K", "program": "dft", "known_error": "In our tests against measurements, in r²SCAN, electronic permittivities under 5, in transition metals' compounds, were typically 10% off (4 crystals), and static ones under 20 were 4% off (85, mostly measured at room temperature)."}, "notes": ["The indices and the reflectance, at normal incidence, hold well below the gap and above the vibrations, and the polarisability is by Clausius and Mossotti's relation. A single permittivity is a mean over directions, and the single index and the reflectance follow from the mean electronic permittivity. The principal indices are listed lowest first, and the birefringence is their spread.", "Tensors have x along a and y in the plane of a and b, and a Born tensor is that of the atom at its site's listed position, with a row for each direction of the field. An element's sites are numbered in the structure's order.", "The listed frequencies are harmonic, at Γ and transverse, with each degenerate set given once. Stability away from Γ wasn't calculated.", "The values leave out spin–orbit coupling.", "The remaining notes are on the crystal's structure and ground state.", "The gap of a halide in r²SCAN+rVV10 is typically 25 to 35% too narrow, by our tests."], "caution": "Some of these results are doubtful; see the notes after them.", "structure": {"cell": {"a": 9.397, "b": 7.464, "c": 5.443, "beta": 105.57}, "sites": [["Zr", "2a", 0, 0, 0], ["Sn", "4i", 0.3627, 0, 0.6983], ["F", "4i", 0.1258, 0, 0.7521], ["F", "4i", 0.392, 0, 0.0919], ["F", "8j", 0.1265, 0.1933, 0.2102]], "relaxed_in": "r²SCAN+rVV10", "starting_structure": "a calculated one from the Alexandria database"}, "values": {"static_permittivity": 14.0, "electronic_permittivity": 2.81, "ionic_permittivity": 11.2, "refractive_index": 1.68, "principal_refractive_indices": [1.643, 1.682, 1.706], "birefringence": 0.064, "reflectance_below_the_gap": 0.064, "electronic_polarisability_Å3_per_formula_unit": 16.5, "static_permittivity_tensor": [[14.0, 0, 1.99], [0, 21.4, 0], [1.99, 0, 6.64]], "electronic_permittivity_tensor": [[2.88, 0, -0.07], [0, 2.83, 0], [-0.07, 0, 2.73]], "born_charges_e": [{"site": "Zr", "mean": 5.22, "tensor": [[5.33, 0, -0.58], [0, 5.64, 0], [0.19, 0, 4.69]]}, {"site": "Sn", "mean": 3.03, "tensor": [[2.91, 0, 0.26], [0, 3.2, 0], [0.15, 0, 3.0]]}, {"site": "F1", "mean": -1.49, "tensor": [[-2.82, 0, 1.02], [0, -0.57, 0], [0.78, 0, -1.08]]}, {"site": "F2", "mean": -1.26, "tensor": [[-1.2, 0, -0.36], [0, -0.49, 0], [-0.28, 0, -2.1]]}, {"site": "F3", "mean": -1.45, "tensor": [[-0.78, -0.23, -0.32], [-0.36, -2.48, -0.83], [-0.37, -0.64, -1.08]]}], "infrared_active_frequencies_cm-1": [85, 94, 103, 117, 127, 140, 173, 194, 216, 231, 286, 368, 434, 444, 474], "permittivity_that_each_adds": [0.25, 0.98, 2.22, 0.39, 3.14, 1.9, 0.01, 0.53, 0.16, 0.0, 0.09, 0.14, 0.56, 0.44, 0.4], "other_optical_frequencies_cm-1": [25, 82, 90, 115, 134, 164, 166, 223, 231, 238, 301, 403, 413, 440, 586], "highest_polar_longitudinal_frequency_cm-1": 591}, "ground_state": {"method": "r²SCAN+rVV10", "program": "dft", "energy_above_hull_meV_per_atom": 50, "magnetic_order": "none"}, "notes_on_the_results": {"notes": ["Light that passes straight through the layers has indices of 1.682 and 1.697, which differ by 0.015.", "For a field straight across the layers the static permittivity is 6.64. Of the 11.2 that the ions add to the mean permittivity, 3.14 comes from the vibration at 127 cm⁻¹ (kinetic energy 78% F and 20% Sn), 2.22 from that at 103 cm⁻¹ (87% F) and 1.90 from that at 140 cm⁻¹ (83% F and 15% Sn). The lowest vibration that adds 0.1 or more is at 85 cm⁻¹ (83% F and 11% Sn), and adds 0.25. The polar vibrations' mean frequency, weighted by what each adds and taken over inverse squares, is 126 cm⁻¹.", "The lowest optical vibration's kinetic energy is 100% F, and the highest one's 100% F.", "The lowest vibration at Γ, at 25 cm⁻¹, is too near zero to tell whether the crystal would distort.", "The structure's symmetry forbids piezoelectricity."]}, "run_times": {"this_property": ["r²SCAN+rVV10 finite-difference Γ-point phonons with their ground state (11 atoms, 48 k-points): 42 s on 16 vCPUs (Intel Xeon).", "r²SCAN DFPT permittivity and Born charges with their ground state (11 atoms, 48 k-points, further k-points of its own for the field's response): 17 s on 16 vCPUs (AMD EPYC).", "Together these used 16 vCPU-minutes."]}}